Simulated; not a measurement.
{"material": "amorphous Si₀.₈Zr₀.₂O₂ on monolayer WS₂", "family": "amorphous insulators on monolayer channels", "design": {"channel": "WS2", "host": "Si", "guest": "Zr", "share": 0.2, "nitrogen": 0}, "what": "one periodic stack of amorphous Si₀.₈Zr₀.₂O₂ and monolayer WS₂, with two interfaces", "formula": "W12Zr8H8O84S24Si32", "method": "A stack is periodic, with one perfect trigonal prismatic sheet of 12 formula units between the two faces of a film of the insulator. The film was melted and quenched alone by the learned potential PET-MAD, with every mass set to 25 u, and four hydrogens on each face, which extra anions balance (two H₂O in an oxide). Restraints kept it within 21 Å, the anions apart, and each hydrogen on an anion near its face. That potential, with D3's dispersion, laid the sheet on the film and set the stack's height. Then r²SCAN+rVV10 relaxed its atoms for up to about eight steps at Γ, and r²SCAN at one other k-point lined up the sheet and the film's middle by the potentials at their atoms. The insulator's edges are medians over 6 cells of the glass alone, which PET-MAD quenched and r²SCAN relaxed. They are from PBE0 with 1/ε∞ of exact exchange, in one snapshot of PET-MAD's zero-point and 300 K vibrations. The sheet is cut from the 2H crystal, as r²SCAN+rVV10 relaxes that. Its edges are the free sheet's in HSE06, each moved as spin–orbit coupling moves r²SCAN's. The code is our DFT code, but for the crystal, the spin–orbit shifts and the glass's ε∞, which are VASP's.", "check_against_measurements": {"summary": "This method failed its check, against 20 barriers for holes by photoemission on MoS₂ and WS₂ of one or more layers. A change of insulator was 1.31 eV off (root mean square), where 0.5 was allowed and predicting no change gives 1.28. The values were 1.0 eV off, and the worst, one each of TiO₂ and ZnO, 2.5 eV. Three changes of channel on silica were 0.95 eV off, against 0.57. Six conduction edges by internal photoemission were from 0.4 eV too low to 1.4 eV too high. These figures are from before hydrogen was tethered to the anions in the melt. The channel's gap, which the barrier for electrons subtracts, is unchecked, as are the density, the permittivity and the bonds.", "properties": {}}, "caveats": ["The barriers rest on the dipoles of the film's faces, which the potential and the assumed amount of hydrogen set, and the standard errors leave that out. The potential feels no long-range field, and nothing keeps a film unpolarised. So a stack's barriers are for the film's middle, between faces whose own can differ by 2 eV. An insulator that is grown on a sheet may meet it quite differently, and its screening of the sheet's gap isn't included.", "A stack has a gap if r²SCAN gives it over 0.3 eV at its one k-point. The others are averaged in, and the mean is unsound if they are the majority.", "By our own rule, a cell is partly crystallised if its cations' strongest Bragg peak is over half a perfect crystal's. Glassy ones have 0.15 to 0.4 of it, and some lie between.", "The hybrid's gaps of these glasses can miss those of real films by about 2 eV either way. Silica's is 9.9 eV against a measured 8.9 (Afanas'ev and Stesmans, 2000).", "The quick quench leaves defects in some films, such as molecules of water, or silicon with under four anions."], "against_photoemission": "This very pair wasn't compared. In the check's SiO₂ on monolayer WS₂, the barrier for holes is 0.97 eV above one group's measured value. In the check's SiO₂ on multilayer WS₂, the insulator's conduction edge over the channel's valence edge is 0.59 eV above one group's measured value, and the barrier for holes is 0.85 eV above one group's measured value. This design may miss by another amount.", "this_stack": {"electron_barrier_ev": 2.761, "hole_barrier_ev": 4.13, "r2scan_gap_at_one_k_point_ev": 2.471}, "mean_of_all_stacks": {"electron_barrier_ev": 2.551, "hole_barrier_ev": 4.341, "percent_with_a_gap": 100.0}, "partly_crystallised": false, "strongest_bragg_peak_of_the_cations": 0.206, "closest_pair_across_without_hydrogen": {"atoms": "S–O", "angstrom": 2.9}, "hydrogens_on_no_anion": 0, "quench_ps": 13.8, "structure_from_learned_potential": {"lattice_angstrom": [[10.97, 0.0, 0.0], [-5.485, 9.5, 0.0], [0.0, 0.0, 28.204]], "sites_fractional": [["W", 0.158, 0.6696, 0.0559], ["S", 0.8248, 0.3369, 0.0012], ["S", 0.8243, 0.3367, 0.1121], ["W", 0.3243, 0.0029, 0.0556], ["S", 0.991, 0.6695, 0.0007], ["S", 0.9929, 0.6718, 0.1114], ["W", 0.1575, 0.1703, 0.0558], ["S", 0.8236, 0.8361, 0.0011], ["S", 0.8256, 0.8374, 0.1115], ["W", 0.3249, 0.5036, 0.0566], ["S", 0.9904, 0.1698, 0.0011], ["S", 0.9913, 0.1695, 0.1116], ["W", 0.4915, 0.8369, 0.0558], ["S", 0.1583, 0.5021, 0.001], ["S", 0.1583, 0.5043, 0.1117], ["W", 0.4921, 0.3369, 0.0569], ["S", 0.1576, 0.0039, 0.0003], ["S", 0.157, 0.0039, 0.1103], ["W", 0.658, 0.67, 0.0566], ["S", 0.3269, 0.3377, 0.0021], ["S", 0.3239, 0.3361, 0.1118], ["W", 0.8241, 0.0032, 0.0563], ["S", 0.4916, 0.6693, 0.0012], ["S", 0.4913, 0.6708, 0.1117], ["W", 0.6579, 0.1699, 0.0564], ["S", 0.3244, 0.8363, 0.0003], ["S", 0.3245, 0.8364, 0.1107], ["W", 0.825, 0.5034, 0.0566], ["S", 0.4916, 0.1711, 0.001], ["S", 0.4899, 0.1684, 0.1116], ["W", 0.9911, 0.8365, 0.0558], ["S", 0.6579, 0.5033, 0.0015], ["S", 0.6586, 0.5041, 0.1121], ["W", 0.9909, 0.3365, 0.0566], ["S", 0.6584, 0.004, 0.0006], ["S", 0.6574, 0.0031, 0.1115], ["O", 0.762, 0.1876, 0.7915], ["O", 0.8237, 0.1659, 0.7004], ["O", 0.0317, 0.2572, 0.7642], ["O", 0.2842, 0.569, 0.4614], ["O", 0.8163, 0.8076, 0.4073], ["O", 0.5948, 0.6276, 0.6486], ["Zr", 0.0186, 0.2901, 0.3468], ["Si", 0.1843, 0.73, 0.713], ["Si", 0.966, 0.6794, 0.2939], ["Si", 0.1328, 0.2179, 0.7951], ["Si", 0.731, 0.3541, 0.3802], ["O", 0.4169, 0.0565, 0.3599], ["O", 0.5158, 0.0332, 0.6343], ["Si", 0.772, 0.8058, 0.7591], ["O", 0.4323, 0.0294, 0.5457], ["O", 0.1555, 0.3422, 0.6562], ["Si", 0.6883, 0.6414, 0.6048], ["O", 0.1285, 0.9859, 0.3859], ["O", 0.6663, 0.3852, 0.6911], ["O", 0.0381, 0.866, 0.6389], ["O", 0.7969, 0.9635, 0.7507], ["Zr", 0.2816, 0.1223, 0.3461], ["O", 0.0616, 0.6724, 0.3364], ["Si", 0.9387, 0.7594, 0.5997], ["Si", 0.6482, 0.1593, 0.8314], ["Si", 0.8853, 0.2536, 0.7502], ["O", 0.6057, 0.6978, 0.7501], ["Si", 0.2278, 0.9211, 0.2532], ["Si", 0.2997, 0.3457, 0.8792], ["O", 0.3139, 0.8002, 0.4957], ["O", 0.4474, 0.4744, 0.4338], ["O", 0.0295, 0.4881, 0.6371], ["O", 0.4088, 0.3266, 0.3587], ["Zr", 0.2553, 0.9894, 0.7773], ["O", 0.0647, 0.5643, 0.504], ["O", 0.7398, 0.8788, 0.3365], ["Si", 0.3089, 0.4381, 0.4635], ["O", 0.5873, 0.5576, 0.5609], ["O", 0.4536, 0.0435, 0.4515], ["Si", 0.7564, 0.7472, 0.3529], ["O", 0.6932, 0.8965, 0.6636], ["O", 0.1639, 0.3002, 0.4444], ["O", 0.7027, 0.3522, 0.3234], ["O", 0.3692, 0.3433, 0.6002], ["O", 0.0185, 0.6699, 0.7047], ["O", 0.2176, 0.5987, 0.7066], ["O", 0.4217, 0.0915, 0.7148], ["O", 0.8948, 0.5301, 0.2658], ["Si", 0.0039, 0.1821, 0.4585], ["O", 0.9125, 0.4062, 0.7367], ["O", 0.2684, 0.8436, 0.6701], ["O", 0.2069, 0.9657, 0.4872], ["O", 0.1485, 0.6787, 0.4208], ["O", 0.6746, 0.1934, 0.3962], ["O", 0.2533, 0.1873, 0.7735], ["Si", 0.5277, 0.2941, 0.8341], ["O", 0.6418, 0.2639, 0.584], ["O", 0.4823, 0.1277, 0.8134], ["Si", 0.5179, 0.0489, 0.3998], ["O", 0.3943, 0.391, 0.6923], ["O", 0.5175, 0.3267, 0.5204], ["O", 0.9002, 0.2995, 0.2979], ["Si", 0.6678, 0.3349, 0.5313], ["O", 0.2466, 0.0605, 0.2794], ["O", 0.69, 0.0655, 0.5596], ["O", 0.928, 0.2227, 0.4997], ["Si", 0.2045, 0.6538, 0.4719], ["O", 0.419, 0.2985, 0.8709], ["O", 0.636, 0.037, 0.8661], ["Zr", 0.8764, 0.4887, 0.6794], ["O", 0.0208, 0.7302, 0.5587], ["O", 0.6688, 0.3029, 0.8583], ["Si", 0.9779, 0.9228, 0.8403], ["O", 0.8403, 0.808, 0.8104], ["Zr", 0.0357, 0.8949, 0.4459], ["O", 0.5571, 0.3899, 0.7885], ["Si", 0.1688, 0.4985, 0.6588], ["O", 0.7048, 0.0004, 0.4702], ["O", 0.7017, 0.2404, 0.4955], ["O", 0.8531, 0.7118, 0.3188], ["O", 0.8568, 0.782, 0.7155], ["O", 0.329, 0.8672, 0.2752], ["O", 0.7102, 0.2771, 0.2335], ["O", 0.9806, 0.0297, 0.4695], ["O", 0.3398, 0.568, 0.6383], ["O", 0.9344, 0.8949, 0.8962], ["O", 0.5507, 0.9237, 0.3893], ["O", 0.8139, 0.7908, 0.5828], ["Si", 0.5271, 0.4566, 0.3882], ["O", 0.8156, 0.6025, 0.6232], ["Si", 0.9988, 0.9076, 0.6898], ["Si", 0.0644, 0.5742, 0.3777], ["O", 0.0623, 0.7989, 0.2565], ["O", 0.3753, 0.4979, 0.9055], ["Zr", 0.5252, 0.7297, 0.691], ["O", 0.2578, 0.9495, 0.1967], ["O", 0.4889, 0.8846, 0.7119], ["O", 0.1234, 0.2014, 0.3186], ["O", 0.1194, 0.9164, 0.8305], ["O", 0.8016, 0.4907, 0.5309], ["O", 0.9235, 0.1604, 0.4046], ["O", 0.967, 0.0343, 0.678], ["O", 0.0195, 0.0846, 0.8277], ["O", 0.2236, 0.3511, 0.831], ["Si", 0.4506, 0.4066, 0.5499], ["Si", 0.5662, 0.0914, 0.582], ["Si", 0.4281, 0.9682, 0.6827], ["O", 0.937, 0.6967, 0.4698], ["O", 0.6497, 0.4229, 0.4066], ["Zr", 0.7398, 0.9526, 0.4045], ["Si", 0.8172, 0.016, 0.695], ["O", 0.9031, 0.4421, 0.3892], ["O", 0.18, 0.2303, 0.9144], ["Si", 0.7545, 0.1275, 0.507], ["Si", 0.802, 0.3642, 0.279], ["Si", 0.3507, 0.9635, 0.496], ["O", 0.2414, 0.8052, 0.7634], ["Zr", 0.4926, 0.3059, 0.7239], ["O", 0.1424, 0.4871, 0.3617], ["O", 0.1257, 0.9548, 0.7255], ["Si", 0.953, 0.6177, 0.5147], ["O", 0.6055, 0.6018, 0.3584], ["Si", 0.3239, 0.4048, 0.6447], ["O", 0.3321, 0.4105, 0.5177], ["H", 0.0986, 0.1495, 0.2892], ["H", 0.372, 0.9046, 0.3056], ["H", 0.3498, 0.0256, 0.1886], ["H", 0.7507, 0.3094, 0.2025], ["H", 0.4433, 0.5763, 0.8872], ["H", 0.5939, 0.0296, 0.8968], ["H", 0.0925, 0.1678, 0.8985], ["H", 0.0093, 0.9086, 0.9172]]}, "structure_after_r2scan": {"lattice_angstrom": [[10.97, 0.0, 0.0], [-5.485, 9.5, 0.0], [0.0, 0.0, 28.204]], "sites_fractional": [["W", 0.1512, 0.6555, 0.0571], ["S", 0.8181, 0.3229, 0.0022], ["S", 0.818, 0.3228, 0.1134], ["W", 0.3174, 0.9887, 0.0573], ["S", 0.9841, 0.6556, 0.0017], ["S", 0.9857, 0.6567, 0.1132], ["W", 0.1514, 0.1563, 0.0574], ["S", 0.8168, 0.822, 0.0023], ["S", 0.8187, 0.823, 0.1135], ["W", 0.3186, 0.4897, 0.0579], ["S", 0.9841, 0.1558, 0.0021], ["S", 0.985, 0.156, 0.1133], ["W", 0.4851, 0.8227, 0.0574], ["S", 0.1518, 0.4884, 0.0018], ["S", 0.1514, 0.4898, 0.1132], ["W", 0.4854, 0.3229, 0.0583], ["S", 0.1509, 0.9896, 0.0015], ["S", 0.1506, 0.9894, 0.1125], ["W", 0.6514, 0.6559, 0.0581], ["S", 0.3203, 0.3237, 0.0031], ["S", 0.3177, 0.3224, 0.1137], ["W", 0.818, 0.9893, 0.0578], ["S", 0.4854, 0.656, 0.0023], ["S", 0.4848, 0.6567, 0.1135], ["W", 0.6514, 0.1558, 0.0577], ["S", 0.3182, 0.8224, 0.0015], ["S", 0.318, 0.8215, 0.1123], ["W", 0.8182, 0.4898, 0.0578], ["S", 0.485, 0.1567, 0.0021], ["S", 0.4842, 0.1545, 0.1133], ["W", 0.9844, 0.8226, 0.0574], ["S", 0.6511, 0.4892, 0.0023], ["S", 0.6522, 0.4897, 0.1138], ["W", 0.9849, 0.3227, 0.0577], ["S", 0.6519, 0.9898, 0.0018], ["S", 0.6511, 0.989, 0.1133], ["O", 0.7648, 0.1947, 0.7886], ["O", 0.8262, 0.1708, 0.6985], ["O", 0.0365, 0.2643, 0.7619], ["O", 0.2882, 0.5739, 0.4644], ["O", 0.8234, 0.8183, 0.4064], ["O", 0.5925, 0.632, 0.6469], ["Zr", 0.0245, 0.2935, 0.3461], ["Si", 0.1846, 0.735, 0.7107], ["Si", 0.9686, 0.6833, 0.294], ["Si", 0.1354, 0.2223, 0.7932], ["Si", 0.7348, 0.3583, 0.3834], ["O", 0.4203, 0.065, 0.3611], ["O", 0.5216, 0.0395, 0.6342], ["Si", 0.773, 0.8097, 0.7577], ["O", 0.4361, 0.0358, 0.5463], ["O", 0.1558, 0.3456, 0.6564], ["Si", 0.686, 0.6457, 0.6031], ["O", 0.1312, 0.995, 0.3859], ["O", 0.6654, 0.3902, 0.6911], ["O", 0.0369, 0.8694, 0.6372], ["O", 0.7983, 0.9675, 0.7491], ["Zr", 0.2849, 0.1293, 0.3454], ["O", 0.0551, 0.6704, 0.3385], ["Si", 0.9365, 0.7633, 0.5982], ["Si", 0.649, 0.1616, 0.8284], ["Si", 0.8896, 0.2597, 0.748], ["O", 0.6066, 0.7023, 0.7486], ["Si", 0.2388, 0.9215, 0.2555], ["Si", 0.2979, 0.3424, 0.8789], ["O", 0.316, 0.8045, 0.4973], ["O", 0.4499, 0.4813, 0.4341], ["O", 0.0274, 0.4902, 0.6351], ["O", 0.4132, 0.3328, 0.3592], ["Zr", 0.256, 0.9937, 0.776], ["O", 0.0651, 0.5687, 0.504], ["O", 0.7356, 0.8804, 0.3363], ["Si", 0.3103, 0.4415, 0.4636], ["O", 0.5843, 0.5609, 0.5592], ["O", 0.4571, 0.0469, 0.4526], ["Si", 0.761, 0.7537, 0.3524], ["O", 0.6916, 0.8997, 0.6625], ["O", 0.1654, 0.3078, 0.4422], ["O", 0.7094, 0.3636, 0.3269], ["O", 0.3708, 0.3462, 0.6007], ["O", 0.019, 0.675, 0.702], ["O", 0.2179, 0.6036, 0.7042], ["O", 0.4224, 0.0973, 0.7133], ["O", 0.8941, 0.5337, 0.266], ["Si", 0.0065, 0.1876, 0.4574], ["O", 0.918, 0.4129, 0.7343], ["O", 0.2715, 0.8496, 0.6683], ["O", 0.2096, 0.9698, 0.4874], ["O", 0.1552, 0.6834, 0.4213], ["O", 0.6784, 0.1953, 0.3972], ["O", 0.2573, 0.1935, 0.771], ["Si", 0.5295, 0.2973, 0.8333], ["O", 0.6485, 0.2705, 0.5838], ["O", 0.4834, 0.1321, 0.8106], ["Si", 0.5195, 0.0537, 0.4006], ["O", 0.3979, 0.4043, 0.6925], ["O", 0.5177, 0.3274, 0.521], ["O", 0.9023, 0.3064, 0.2997], ["Si", 0.67, 0.3396, 0.5309], ["O", 0.2548, 0.0633, 0.2795], ["O", 0.6945, 0.0715, 0.559], ["O", 0.9315, 0.2311, 0.4981], ["Si", 0.2072, 0.6585, 0.473], ["O", 0.4188, 0.2974, 0.8698], ["O", 0.6363, 0.0353, 0.8607], ["Zr", 0.8751, 0.4924, 0.678], ["O", 0.0189, 0.7355, 0.557], ["O", 0.6701, 0.3034, 0.8564], ["Si", 0.9793, 0.9268, 0.8385], ["O", 0.8424, 0.8107, 0.8085], ["Zr", 0.0397, 0.9025, 0.4457], ["O", 0.5587, 0.395, 0.788], ["Si", 0.1668, 0.501, 0.657], ["O", 0.7101, 0.0072, 0.4697], ["O", 0.7039, 0.2456, 0.4951], ["O", 0.8586, 0.7237, 0.3171], ["O", 0.8561, 0.7849, 0.7135], ["O", 0.3335, 0.8668, 0.2821], ["O", 0.7007, 0.2754, 0.2386], ["O", 0.9897, 0.0394, 0.4709], ["O", 0.3366, 0.5705, 0.6354], ["O", 0.9338, 0.9, 0.894], ["O", 0.548, 0.9257, 0.3894], ["O", 0.8118, 0.7948, 0.5811], ["Si", 0.5315, 0.4604, 0.3895], ["O", 0.8131, 0.6063, 0.6214], ["Si", 0.9987, 0.911, 0.6883], ["Si", 0.065, 0.576, 0.3795], ["O", 0.0726, 0.8011, 0.2576], ["O", 0.3693, 0.4913, 0.9067], ["Zr", 0.5237, 0.7332, 0.6902], ["O", 0.2781, 0.9462, 0.1998], ["O", 0.4898, 0.8895, 0.7116], ["O", 0.1321, 0.2098, 0.3165], ["O", 0.1217, 0.9209, 0.829], ["O", 0.8007, 0.4969, 0.5292], ["O", 0.9261, 0.1616, 0.4035], ["O", 0.9665, 0.0374, 0.6762], ["O", 0.0196, 0.0864, 0.8235], ["O", 0.224, 0.3515, 0.8304], ["Si", 0.4495, 0.407, 0.5498], ["Si", 0.5714, 0.0975, 0.5819], ["Si", 0.4305, 0.9739, 0.682], ["O", 0.94, 0.7014, 0.4676], ["O", 0.6491, 0.4222, 0.4101], ["Zr", 0.7374, 0.9561, 0.4036], ["Si", 0.8172, 0.0196, 0.6935], ["O", 0.9056, 0.4459, 0.394], ["O", 0.1793, 0.2211, 0.9126], ["Si", 0.7588, 0.1344, 0.5065], ["Si", 0.8017, 0.3696, 0.2812], ["Si", 0.3532, 0.9679, 0.4969], ["O", 0.2414, 0.8098, 0.7613], ["Zr", 0.4903, 0.3114, 0.724], ["O", 0.1428, 0.4893, 0.3628], ["O", 0.1258, 0.9591, 0.724], ["Si", 0.9531, 0.6227, 0.5132], ["O", 0.6144, 0.6055, 0.3599], ["Si", 0.3245, 0.4105, 0.6444], ["O", 0.328, 0.4032, 0.5171], ["H", 0.1198, 0.1721, 0.2847], ["H", 0.3799, 0.912, 0.3113], ["H", 0.3749, 0.0126, 0.1927], ["H", 0.7333, 0.2986, 0.2064], ["H", 0.4423, 0.5733, 0.8912], ["H", 0.586, 0.014, 0.8902], ["H", 0.0851, 0.1748, 0.9], ["H", 0.0084, 0.9204, 0.9161]]}, "definitions": "The barrier for holes is the channel's valence edge less the insulator's, and that for electrons is the insulator's conduction edge less the channel's. By our own rule, the glass's valence edge passes over one filled level for every 20 anions, which in oxides usually puts it 0.2 to 0.7 eV under the highest, and with nitrogen can put it further. Its conduction edge passes over up to as many empty levels that are spread over fewer than ten atoms.", "run_times": ["r²SCAN and HSE06 on the channel in our DFT code, 2 runs (3 to 12 atoms): 22 to 28 s each on 16 vCPUs (AMD EPYC, Intel Xeon).", "melt, quench and vibrations of the glass with PET-MAD, 6 runs (105 atoms): 2,096 to 2,919 s each on 4 vCPUs (AMD EPYC).", "r²SCAN relaxation of the glass in our DFT code, 6 runs (105 atoms): 147 to 298 s each on 16 vCPUs (AMD EPYC, Intel Xeon).", "levels of the glass in our DFT code, once with HSE06 and twice with dielectric-dependent PBE0, 6 runs (105 atoms): 172 to 448 s each on 16 vCPUs (AMD EPYC, Intel Xeon).", "melt and quench of the film with PET-MAD, 16 runs (132 atoms): 1,744 to 2,681 s each on 4 vCPUs (AMD EPYC).", "relaxation of the sheet on the film with PET-MAD and D3, 16 runs (168 atoms): 298 to 774 s each on 4 vCPUs (AMD EPYC, Intel Xeon).", "r²SCAN+rVV10 relaxation of the stack in our DFT code, 16 runs (168 atoms): 59 to 331 s each on 16 vCPUs (AMD EPYC, Intel Xeon)."]}